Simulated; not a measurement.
{"formula": "BaSb2O4", "space_group": "C2/m", "property": "Mössbauer parameters", "of": {"nucleus": "121Sb"}, "method": {"name": "r²SCAN+rVV10", "program": "dft", "known_error": "In our tests its isomer shifts missed 16 measured ones by 0.5 mm/s on average, and its quadrupole couplings missed 83 measured ones of various elements, three of them Sb's, by 10% in the median."}, "notes": ["The parameters are for atoms at rest. Velocities are for the γ ray of 37.13 keV. The coupling is eQVzz, for the ground level's tabulated quadrupole moment Q of −543 mb (Stone, IAEA, INDC(NDS)-0833, 2021). A site's number counts its element's sites in the structure's order.", "The isomer shift is against InSb, from the density at the nucleus by a straight line that is fitted to the measured shifts of 16 sites. In our tests that line put InSb itself at +0.47 mm/s, and not at zero. How well it ranks similar crystals hasn't been tested.", "Spin–orbit coupling is left out, which can move the gradients at and beside Sb. In our tests it moved some heavy elements' by next to nothing, and Bi's in Bi₂Se₃ by over half.", "The remaining notes are on the crystal's structure and ground state.", "The gap in r²SCAN+rVV10 is typically 20 to 30% too narrow, by our tests."], "values": {"sites": {"Sb1": {"isomer_shift_mm_per_s": -2.34, "quadrupole_coupling_mm_per_s": 18.58, "Vzz_1e21_V_per_m2": -42.4, "asymmetry": 0.59, "Vzz_axis": "at 38° to its shortest bond (to O)"}, "Sb2": {"isomer_shift_mm_per_s": -2.15, "quadrupole_coupling_mm_per_s": 18.76, "Vzz_1e21_V_per_m2": -42.8, "asymmetry": 0.49, "Vzz_axis": "at 37° to its shortest bond (to O)"}}, "mean_isomer_shift_mm_per_s": -2.25}, "structure": {"cell": {"a": 19.616, "b": 4.231, "c": 7, "beta": 95.86}, "sites": [["Ba", "4i", 0.2485, 0, 0.2486], ["Sb", "4i", 0.0901, 0, 0.7978], ["Sb", "4i", 0.4104, 0, 0.5788], ["O", "4i", 0.0959, 0, 0.5105], ["O", "4i", 0.185, 0, 0.8947], ["O", "4i", 0.3153, 0, 0.6173], ["O", "4i", 0.398, 0, 0.2879]], "relaxed_in": "r²SCAN+rVV10", "starting_structure": "a guess, made by putting other elements into another crystal's structure, and relaxing or resizing it with learned potentials"}, "ground_state": {"method": "r²SCAN+rVV10", "program": "dft", "energy_above_hull_meV_per_atom": 7, "magnetic_order": "none"}, "notes_on_the_results": {"notes": ["By Löwdin's projections, Sb1's valence shell holds 1.64 s and 2.01 p electrons, of which the p orbital along the axis of Vzz holds 0.92 electrons, and the two across it 0.54 each on average; Sb2's valence shell holds 1.62 s and 2.03 p electrons, of which the p orbital along the axis of Vzz holds 0.92 electrons, and the two across it 0.55 each on average. These counts move charge from anions to cations, so they compare only between sites with like neighbours, and to about 0.03 electron. In our tests such counts followed large changes of a gradient, but not always those of about 10%. In a few test crystals an s electron was worth about −19 mm/s of shift, and a p electron +1."]}, "run_times": {"this_property": ["r²SCAN+rVV10 single point with electric field gradients (14 atoms, 144 k-points): 14 s on 16 vCPUs (AMD EPYC).", "r²SCAN+rVV10 single point (14 atoms, 144 k-points): 12 s on 16 vCPUs (AMD EPYC).", "Together these used 6.9 vCPU-minutes."]}}